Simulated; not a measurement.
{"series": "Competing phases: rutile TiO₂ with 2 M for Ti and 1 Mo for Ti in 16 formula units, in the lowest arrangement found, stress-free", "what_changes": "M", "about": "These values are gathered from the members' own records, and the series may have further members that aren't given here. A pair of members is compared in the methods that have both. The methods disagree on it if two put it in opposite orders, each by more than any stated margin, and it's otherwise too close to tell if one is within that margin. Signs are counted likewise. A percentage is null where the mean size is within the margin. Agreement between methods doesn't show that they're right.", "quantities": [{"quantity": "the anatase phase's energy over the rutile one's, in meV per formula unit", "methods_and_checks": ["DFT in VASP at 0 K, in small ordered cells, from structures that the learned potential PET-MAD proposed. Each functional has its own relaxations, but for HSE06, which is on the r²SCAN+rVV10 structures. Of the checks against measurements that bear on such cells, r²SCAN+rVV10 passed none and missed 1, as the members' records say. A doped cell is one arrangement in one shape of cell, either of which can decide the sign of a change. Every method here puts undoped anatase, brookite and α-PbO₂-type TiO₂ below rutile, though all three are measured to lie above it."], "members": [{"member": "Al", "r²SCAN+rVV10": 28.3, "PBEsol": -26.6, "LDA": 2.7, "HSE06": -57.6}, {"member": "Ga", "r²SCAN+rVV10": 34.0, "PBEsol": -24.3, "LDA": 6.9, "HSE06": -57.0}, {"member": "In", "note": "As the cell repeats, its added In and Mo atoms form endless rows of sites under 4.7 Å apart. ", "r²SCAN+rVV10": 28.6, "PBEsol": -30.2, "LDA": -2.0, "HSE06": -63.2}, {"member": "Sc", "r²SCAN+rVV10": 4.4, "PBEsol": -53.0, "LDA": -24.3, "HSE06": -86.5}, {"member": "Y", "note": "As the cell repeats, its added Y and Mo atoms form endless rows of sites under 4.7 Å apart. The rutile cell is partly rebuilt, since its framework has 1 bond that the ideal phase lacks. The anatase cell ends in another form in the LDA than in r²SCAN+rVV10 and PBEsol, so their values are for different structures, in which some distances differ by about 0.6 Å or more, even at one volume.", "r²SCAN+rVV10": 11.8, "PBEsol": -48.4, "LDA": -13.6, "HSE06": -89.3}], "agreement": {"margin": 1.5, "all methods": {"on_each_member's_sign": {"agree": 0, "disagree": 5}, "on_each_pair's_order": {"agree": 7, "disagree": 1, "too_close_to_tell": 2}}, "PBEsol against r²SCAN+rVV10": {"on_each_member's_sign": {"agree": 0, "disagree": 5}, "on_each_pair's_order": {"agree": 9, "disagree": 0, "too_close_to_tell": 1}, "mean_difference": -57.9, "mean_absolute_difference_as_percent_of_the_mean_size": 270.4, "mean_absolute_difference_in_changes_between_members_as_percent_of_their_mean_size": 15.8}, "LDA against r²SCAN+rVV10": {"on_each_member's_sign": {"agree": 2, "disagree": 3}, "on_each_pair's_order": {"agree": 9, "disagree": 0, "too_close_to_tell": 1}, "mean_difference": -27.5, "mean_absolute_difference_as_percent_of_the_mean_size": 128.3, "mean_absolute_difference_in_changes_between_members_as_percent_of_their_mean_size": 17.8}, "HSE06 against r²SCAN+rVV10": {"on_each_member's_sign": {"agree": 0, "disagree": 5}, "on_each_pair's_order": {"agree": 7, "disagree": 1, "too_close_to_tell": 2}, "mean_difference": -92.1, "mean_absolute_difference_as_percent_of_the_mean_size": 430.2, "mean_absolute_difference_in_changes_between_members_as_percent_of_their_mean_size": 41.2}}}, {"quantity": "the α-PbO₂-type phase's energy over the rutile one's, in meV per formula unit", "methods_and_checks": ["DFT in VASP at 0 K, in small ordered cells, from structures that the learned potential PET-MAD proposed. Each functional has its own relaxations, but for HSE06, which is on the r²SCAN+rVV10 structures. Of the checks against measurements that bear on such cells, r²SCAN+rVV10 passed none and missed 1, as the members' records say. A doped cell is one arrangement in one shape of cell, either of which can decide the sign of a change. Every method here puts undoped anatase, brookite and α-PbO₂-type TiO₂ below rutile, though all three are measured to lie above it."], "members": [{"member": "Al", "r²SCAN+rVV10": -15.2, "PBEsol": -9.7, "LDA": -14.4, "HSE06": 2.6}, {"member": "Ga", "r²SCAN+rVV10": -21.4, "PBEsol": -16.8, "LDA": -22.7, "HSE06": -4.4}, {"member": "In", "note": "As the cell repeats, its added In and Mo atoms form endless rows of sites under 4.7 Å apart. ", "r²SCAN+rVV10": -49.9, "PBEsol": -40.5, "LDA": -49.0, "HSE06": -32.4}, {"member": "Sc", "r²SCAN+rVV10": -39.8, "PBEsol": -31.6, "LDA": -36.1, "HSE06": -25.2}, {"member": "Y", "note": "As the cell repeats, its added Y and Mo atoms form endless rows of sites under 4.7 Å apart. The rutile cell is partly rebuilt, since its framework has 1 bond that the ideal phase lacks. The α-PbO₂-type cell is partly rebuilt, since its framework has 4 bonds that the ideal phase lacks.", "r²SCAN+rVV10": -89.5, "PBEsol": -74.2, "LDA": -84.8, "HSE06": -70.1}], "agreement": {"margin": 1.5, "all methods": {"on_each_member's_sign": {"agree": 4, "disagree": 1}, "on_each_pair's_order": {"agree": 10, "disagree": 0}}, "PBEsol against r²SCAN+rVV10": {"on_each_member's_sign": {"agree": 5, "disagree": 0}, "on_each_pair's_order": {"agree": 10, "disagree": 0}, "mean_difference": 8.6, "mean_absolute_difference_as_percent_of_the_mean_size": 19.9, "mean_absolute_difference_in_changes_between_members_as_percent_of_their_mean_size": 14.3}, "LDA against r²SCAN+rVV10": {"on_each_member's_sign": {"agree": 5, "disagree": 0}, "on_each_pair's_order": {"agree": 10, "disagree": 0}, "mean_difference": 1.76, "mean_absolute_difference_as_percent_of_the_mean_size": 5.3, "mean_absolute_difference_in_changes_between_members_as_percent_of_their_mean_size": 8.4}, "HSE06 against r²SCAN+rVV10": {"on_each_member's_sign": {"agree": 4, "disagree": 1}, "on_each_pair's_order": {"agree": 10, "disagree": 0}, "mean_difference": 17.3, "mean_absolute_difference_as_percent_of_the_mean_size": 40.0, "mean_absolute_difference_in_changes_between_members_as_percent_of_their_mean_size": 5.9}}}]}